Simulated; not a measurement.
{"material": "amorphous Si₉₅Mg₅ oxide", "family": "silicate glasses and oxynitrides", "design": {"base": "Si", "second": "Mg", "second_percent": 5, "third": null, "third_percent": 0, "fourth": null, "fourth_percent": 0, "nitrogen": 0}, "nominal_atomic_percent": {"Mg": 1.69, "O": 66.1, "Si": 32.2}, "method": "One cell of this glass, which learned potentials quenched from the melt and DFT then relaxed. One cell's values scatter about the glass's. Springs kept the hot anions from pairing. So fast a quench leaves more disorder than a real glass has, and the composition may really crystallise or unmix. VASP then calculated the cells in r²SCAN+rVV10 at one k-point, without spin. A learned potential proposes how the ions follow a strain or a field, and directions in which it slides are pinned. That can leave one cell's modulus a fifth too high. The moduli are Voigt's averages, an upper bound. Neighbours are counted within 1.32 times the cation's usual distance to its three nearest anions, and their means are over the cations. The mean bond length averages each kind of bond's median. The formation energy is from the elements' crystals and molecules, with no correction. The electrons' responses are plain r²SCAN's. The spectrum is of independent electrons on a finer mesh, with the empty bands raised by HSE06's shift. Tauc's line is fitted where α is 30,000 to 200,000 per cm, and no gap is given where it ends well below the cells' lowest transitions. The index is at 633 nm, from ε∞ in a finite field, with that spectrum's dispersion.", "check_against_measurements": {"summary": "Against measurements on dense films and bulk glasses of oxides and oxynitrides, this method's mean error, and its root-mean-square error in a change, were: density 1% low and 5% (45 cases); Young's modulus 18% low and 21% (29 cases); index 1% high and 3% (34 cases); dielectric constant κ 3% low and 37% (76 cases); Tauc gap 13% low and 23% (31 cases, and 1 with no value). Over amorphous materials of all sorts, they were 1% high and 2% for 50 bond lengths, and 1% high and 13% for 53 coordination numbers. No formation energy or thermal conductivity was compared.", "properties": {"density": {"bar": "met", "least_change_taken_as_resolved": "12%"}, "Young's modulus": {"bar": "missed, with an error in a change of 21% (23% among films), against a bar of 11% and 64% for predicting no change", "least_change_taken_as_resolved": "26%"}, "refractive index": {"bar": "missed, with an error in a change of 4.1% among films, against a bar of 3.5% and 19% for predicting no change", "least_change_taken_as_resolved": "7%"}, "dielectric constant κ": {"bar": "missed, with an error in a change of 37% (45% among films), against a bar of 15% and 90% for predicting no change", "least_change_taken_as_resolved": "57%"}, "Tauc gap": {"bar": "missed, with an error in a change of 23%, against a bar of 9% and 39% for predicting no change", "least_change_taken_as_resolved": "26%"}, "mean bond length": {"bar": "missed, with an error in a change of 2.7% among films, against a bar of 2% and 22% for predicting no change", "least_change_taken_as_resolved": "4%"}, "mean coordination number": {"bar": "missed, with an error in a change of 13% (15% among films), against a bar of 10% and 69% for predicting no change", "least_change_taken_as_resolved": "17%"}}}, "atoms_in_the_cell": {"Mg": 2, "O": 66, "Si": 32}, "density_g_per_cm3": 2.15, "youngs_modulus_gpa": 64.372, "mean_coordination": 3.971, "mean_bond_length_angstrom": 1.634, "formation_energy_ev_per_atom": -2.956, "bulk_modulus_gpa": 37.659, "shear_modulus_gpa": 26.488, "failures": [], "structure_from_the_learned_potential": {"cubic_cell_side_angstrom": 11.594, "positions_angstrom": {"Mg": [[4.777, 11.263, 5.573], [6.763, 11.284, 11.228]], "O": [[10.773, 7.542, 5.033], [6.105, 4.967, 4.958], [9.331, 2.234, 2.412], [2.378, 0.854, 11.123], [0.613, 10.829, 0.923], [1.528, 8.015, 6.416], [5.583, 7.323, 0.841], [10.419, 0.27, 5.128], [9.499, 6.85, 7.11], [1.537, 7.482, 3.907], [7.069, 0.72, 9.211], [4.048, 2.706, 0.015], [4.384, 4.667, 6.943], [3.878, 3.622, 4.627], [0.445, 8.028, 10.925], [3.939, 4.334, 9.517], [2.16, 8.454, 8.973], [4.547, 1.184, 9.524], [10.43, 10.44, 2.848], [0.799, 0.407, 3.5], [8.951, 1.059, 7.15], [8.363, 6.275, 4.907], [8.388, 8.762, 5.245], [6.851, 8.556, 2.932], [0.177, 6.92, 8.327], [9.372, 7.247, 10.494], [3.063, 7.381, 11.266], [8.646, 4.99, 11.491], [2.46, 9.86, 11.067], [3.409, 6.94, 2.252], [2.043, 4.941, 3.261], [7.347, 3.842, 1.911], [6.137, 3.012, 8.32], [11.42, 2.099, 6.925], [10.089, 5.185, 9.135], [6.921, 9.585, 0.388], [5.397, 0.736, 7.037], [9.598, 0.417, 9.586], [3.746, 6.218, 4.809], [4.153, 5.208, 0.429], [1.986, 3.616, 7.744], [1.278, 3.396, 5.208], [9.954, 0.302, 0.652], [4.852, 0.168, 0.287], [3.184, 0.298, 4.755], [7.56, 5.34, 9.19], [8.366, 2.401, 11.552], [10.276, 9.442, 9.468], [4.662, 9.502, 1.721], [5.835, 9.715, 5.177], [0.496, 11.27, 9.935], [2.642, 6.136, 8.027], [7.516, 0.548, 1.437], [11.034, 11.152, 7.559], [10.092, 9.253, 0.499], [8.588, 2.896, 8.908], [6.226, 3.929, 11.061], [7.088, 1.842, 3.679], [8.499, 3.864, 4.364], [2.939, 11.523, 2.113], [2.38, 2.288, 3.039], [0.473, 9.771, 4.818], [7.752, 10.846, 3.789], [11.314, 4.753, 6.863], [5.394, 0.112, 2.892], [7.855, 4.385, 6.816]], "Si": [[10.486, 0.79, 6.64], [2.374, 3.544, 4.018], [2.385, 0.705, 3.466], [10.458, 8.431, 10.734], [0.663, 8.196, 5.054], [8.563, 1.292, 8.712], [3.23, 4.645, 8.08], [6.122, 8.739, 1.468], [7.478, 3.947, 8.315], [0.708, 3.456, 6.707], [4.544, 4.898, 5.348], [8.897, 5.744, 10.08], [1.477, 11.127, 11.197], [8.062, 3.003, 3.118], [4.415, 11.067, 1.772], [5.707, 1.419, 8.394], [11.321, 10.997, 4.096], [8.905, 1.393, 1.099], [2.684, 6.403, 3.572], [9.251, 7.429, 5.583], [7.602, 3.83, 0.304], [7.133, 9.395, 4.344], [4.597, 4.089, 10.989], [10.647, 5.906, 7.797], [3.917, 1.241, 11.002], [6.967, 0.386, 3.007], [1.649, 7.385, 7.886], [4.059, 6.768, 0.801], [7.674, 4.892, 5.302], [10.662, 10.556, 1.263], [2.016, 8.382, 10.584], [10.757, 10.94, 9.13]]}}, "structure_relaxed_by_dft": {"cubic_cell_side_angstrom": 11.567, "positions_angstrom": {"Mg": [[4.743, 11.234, 5.578], [6.732, 11.253, 11.176]], "O": [[10.746, 7.525, 5.006], [6.095, 4.947, 4.941], [9.312, 2.207, 2.417], [2.35, 0.879, 11.12], [0.609, 10.781, 0.935], [1.507, 7.974, 6.404], [5.61, 7.291, 0.837], [10.368, 0.272, 5.114], [9.482, 6.849, 7.098], [1.538, 7.473, 3.888], [7.031, 0.729, 9.209], [4.051, 2.696, 0.051], [4.377, 4.652, 6.931], [3.871, 3.608, 4.605], [0.468, 8.022, 10.908], [3.921, 4.302, 9.503], [2.165, 8.451, 8.947], [4.51, 1.209, 9.503], [10.392, 10.394, 2.853], [0.78, 0.417, 3.488], [8.903, 1.063, 7.138], [8.336, 6.275, 4.898], [8.373, 8.762, 5.246], [6.858, 8.53, 2.932], [0.176, 6.897, 8.336], [9.37, 7.221, 10.453], [3.088, 7.378, 11.236], [8.632, 4.975, 11.458], [2.481, 9.861, 11.041], [3.433, 6.937, 2.252], [2.048, 4.933, 3.237], [7.335, 3.831, 1.904], [6.114, 3.012, 8.29], [11.371, 2.108, 6.902], [10.055, 5.148, 9.098], [6.937, 9.57, 0.391], [5.369, 0.723, 7.032], [9.559, 0.41, 9.569], [3.73, 6.199, 4.808], [4.155, 5.198, 0.435], [1.977, 3.603, 7.716], [1.278, 3.378, 5.178], [9.925, 0.28, 0.65], [4.827, 0.15, 0.274], [3.163, 0.292, 4.737], [7.526, 5.346, 9.164], [8.362, 2.391, 11.518], [10.262, 9.411, 9.437], [4.668, 9.459, 1.709], [5.817, 9.707, 5.159], [0.488, 11.243, 9.927], [2.637, 6.118, 8.02], [7.482, 0.558, 1.425], [11.002, 11.138, 7.541], [10.062, 9.207, 0.503], [8.559, 2.898, 8.904], [6.218, 3.903, 11.021], [7.061, 1.846, 3.679], [8.499, 3.86, 4.352], [2.917, 11.461, 2.103], [2.383, 2.275, 3.002], [0.472, 9.759, 4.823], [7.737, 10.832, 3.773], [11.298, 4.762, 6.818], [5.37, 0.114, 2.871], [7.853, 4.382, 6.8]], "Si": [[10.438, 0.799, 6.625], [2.371, 3.529, 3.988], [2.368, 0.696, 3.443], [10.448, 8.404, 10.705], [0.66, 8.18, 5.036], [8.528, 1.295, 8.705], [3.221, 4.624, 8.066], [6.141, 8.711, 1.464], [7.455, 3.947, 8.295], [0.703, 3.449, 6.676], [4.537, 4.878, 5.337], [8.876, 5.728, 10.048], [1.471, 11.108, 11.188], [8.049, 2.995, 3.114], [4.398, 11.02, 1.76], [5.677, 1.425, 8.38], [11.279, 10.975, 4.091], [8.887, 1.38, 1.095], [2.689, 6.395, 3.556], [9.23, 7.425, 5.573], [7.591, 3.815, 0.298], [7.124, 9.385, 4.335], [4.589, 4.072, 10.973], [10.623, 5.89, 7.776], [3.895, 1.242, 10.988], [6.939, 0.394, 2.996], [1.644, 7.365, 7.88], [4.079, 6.758, 0.799], [7.664, 4.882, 5.288], [10.628, 10.508, 1.268], [2.034, 8.38, 10.563], [10.727, 10.918, 9.111]]}}, "run_times": ["melt and quench on the learned potential PET-MAD-S 1.6 (with VASP's single points, to correct its pressure), 5 runs (100 to 101 atoms): 4,221 to 4,540 s each on 4 vCPUs (AMD EPYC).", "r²SCAN+rVV10 relaxation in VASP, 6 runs (100 to 101 atoms): 286 to 644 s each on 16 vCPUs (AMD EPYC, Intel Xeon).", "r²SCAN response to a field in VASP, 4 runs (100 to 101 atoms): 786 to 1,847 s each on 16 vCPUs (AMD EPYC, Intel Xeon).", "r²SCAN+rVV10 force constants in VASP, 4 runs (100 to 101 atoms): 409 to 690 s each on 16 vCPUs (AMD EPYC, Intel Xeon).", "r²SCAN+rVV10 elastic constants in VASP, 6 runs (100 to 101 atoms): 591 to 1,099 s each on 16 vCPUs (AMD EPYC, Intel Xeon).", "HSE06 levels in VASP, 4 runs (100 to 101 atoms): 133 to 176 s each on 16 vCPUs (AMD EPYC, Intel Xeon).", "r²SCAN optical spectrum in VASP, 4 runs (100 to 101 atoms): 342 to 1,166 s each on 16 vCPUs (AMD EPYC, Intel Xeon).", "r²SCAN response to a field in VASP (again, by damped steps, as the Born charges had missed their sum rule), 2 runs (100 to 101 atoms): 1,650 to 3,247 s each on 16 vCPUs (AMD EPYC).", "melt and quench on the learned potential PET-MAD-S 1.6 (100 atoms): 3,268 s on 4 vCPUs (Intel Xeon)."]}